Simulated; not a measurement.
{"formula": "Ca4PdPt2", "space_group": "R-3m", "property": "relaxed structure and formation energy", "method": {"name": "r²SCAN", "program": "our DFT code", "known_error": "On alloys and other crystals with few anions or none in our tests, it missed measured formation enthalpies by 0.05 eV per atom and volumes by 1.5% on average. Its competing phases and elements may have used any of our builds. Put on one zero, their energies agreed within 0.13 meV per atom in nine of ten, but about one magnetic run in fifty ended in another state."}, "notes": ["A learned potential took the relaxation's first steps, and DFT finished it. No distortion of lower symmetry was looked for, except any that an order of spins or orbitals brings, so the crystal may be unstable against one.", "The values with spin–orbit coupling rest on a further run, with no atom moved. All the others leave it out. In our tests on six compounds, our DFT code and VASP differed by 0.01 eV per atom on average in the coupling's effect on the formation energy.", "The hull is built from a list of measured and predicted phases of these elements, in the same method. Most of those were relaxed by a learned potential and then loosely by DFT, which in a few left the potential's cell as it was.", "In our tests the cohesive energies of 22 transition metals missed by 0.4 eV per atom on average, and a compound carries its elements' errors in proportion.", "The states at the Fermi level are averaged over about 0.1 eV.", "A label such as Ca1 counts that element's sites, in the structure's order.", "The formation energy is relative to fcc Ca, fcc Pd (ferromagnetic in r²SCAN, unlike the real metal; the moments lower that metal by about 10 meV per Pd atom) and fcc Pt.", "Our list of phases has no other structure of this formula, so none was compared."], "values": {"formation_energy_eV_per_atom": -0.836, "energy_above_hull_meV_per_atom": 6, "cohesive_energy_eV_per_atom": 4.23, "band_gap_eV": 0.0, "states_at_fermi_level_per_eV_per_atom": 0.31, "unenhanced_sommerfeld_coefficient_mJ_per_K2_per_mol_of_atoms": 0.74, "density_g_per_cm3": 6.52, "volume_Å3_per_atom": 23.89, "magnetic_order": "none", "formation_energy_with_spin_orbit_eV_per_atom": -0.8, "band_gap_with_spin_orbit_eV": 0.0, "states_at_fermi_level_with_spin_orbit_per_eV_per_atom": 0.29, "dimensions_of_bonding": 3, "is_polar": false, "nearest_neighbours_Å": {"Ca–Pt": 2.99, "Ca–Pd": 3.01}, "neighbours": {"Ca1": "4 Pt (1 at 3.01 and 3 at 3.02 Å), 1 Pd at 3.01 Å and 6 Ca (3 at 3.45 and 3 at 3.47 Å)", "Ca2": "4 Pt at 2.99 Å, 3 Pd at 3.02 Å and 6 Ca (3 at 3.47 and 3 at 3.50 Å)", "Pd": "8 Ca (2 at 3.01 and 6 at 3.02 Å) and 6 Pt at 3.46 Å", "Pt": "8 Ca (4 at 2.99, 1 at 3.01 and 3 at 3.02 Å) and 3 Pd at 3.46 Å"}, "lowest_mixture_of_other_formulas": [{"formula": "Ca3Pt2", "space_group": "R-3", "share_of_atoms": 0.714, "formation_energy_eV_per_atom": -0.911, "structure_is_from": "the Materials Project"}, {"formula": "CaPd", "space_group": "Cmcm", "share_of_atoms": 0.286, "formation_energy_eV_per_atom": -0.67, "structure_is_by_analogy": true}], "energy_above_that_mixture_meV_per_atom": 6}, "structure": {"cell": {"a": 4.916, "c": 23.971}, "sites": [["Ca", "6c", 0, 0, 0.1256], ["Ca", "6c", 0, 0, 0.376], ["Pd", "3a", 0, 0, 0], ["Pt", "6c", 0, 0, 0.2511]], "relaxed_in": "r²SCAN", "before_relaxation": {"source": "a calculated one from the Alexandria database", "space_group": "R-3m", "cell": {"a": 4.953, "c": 24.105}, "sites": [["Ca", "6c", 0, 0, 0.1256], ["Ca", "6c", 0, 0, 0.376], ["Pd", "3a", 0, 0, 0], ["Pt", "6c", 0, 0, 0.2508]]}}, "notes_on_the_results": {"notes": ["The relaxed crystal is itself among the listed phases, one from Alexandria.", "No lower state came from starting with parallel spins."]}, "run_times": {"relaxation_and_ground_state": ["The learned potential PET-MAD, first guess at the structure, which DFT may not use (7 atoms): 12 s on 4 vCPUs (Intel Xeon).", "Our DFT code, r²SCAN single point, 5 runs (7 atoms): from 8 s (64 k-points, spin-polarised) to 21 s (196 k-points, spin-polarised, light settings) on 4 vCPUs, summing to 74 s.", "Our DFT code, r²SCAN relaxation (7 atoms, 256 k-points, 4 steps): 23 s on 4 vCPUs (Intel Xeon).", "Our DFT code, r²SCAN single point with band energies (7 atoms, 256 k-points, bands at 150 k-points): 22 s on 4 vCPUs (Intel Xeon).", "Our DFT code, r²SCAN single point with density of states (7 atoms, 108 k-points, 864-point k-mesh for the density of states): 27 s on 4 vCPUs (Intel Xeon).", "Our DFT code, r²SCAN+SOC single point with density of states (7 atoms, 108 k-points, 864-point k-mesh for the density of states): 15 s on 16 vCPUs (Intel Xeon).", "Together these used 15 vCPU-minutes."]}}